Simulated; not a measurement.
{"material": "amorphous Ge₃₄Ga₂₀Te₃₀Se₁₆", "nominal_atomic_percent": {"Ga": 20.0, "Ge": 34.0, "Se": 16.0, "Te": 30.0}, "how_its_cells_were_made": "A learned potential (a NEP) cooled 6 melts of about 100 atoms (starting temperature 1200 K) at 0.7 K/ps, under 0.3 GPa, and another, PET-MAD, annealed them. VASP, in r²SCAN+rVV10 without spin, then relaxed each glass's atoms and volume at 0 K. The melts were cooled under a load, which was chosen to bring six trial glasses near their measured densities. So fast a quench leaves more disorder than a real glass has, and the composition may really crystallise or unmix.", "cell": "Number 5 of 6. One cell's values scatter about the glass's.", "atoms_in_the_cell": {"Ga": 20, "Ge": 34, "Se": 16, "Te": 30}, "structure": {"method": "A learned potential's quench, last relaxed in r²SCAN+rVV10 by our DFT code.", "cubic_cell_side_angstrom": 14.18, "positions_angstrom": {"Ga": [[7.98, 12.36, 13.85], [7.71, 6.18, 11.44], [7.17, 1.12, 7.17], [4.45, 7.55, 9.69], [13.86, 8.5, 5.54], [7.04, 13.68, 3.54], [8.1, 10.07, 2.19], [10.87, 7.25, 9.18], [8.42, 12.92, 10.0], [3.57, 1.59, 5.36], [0.53, 13.97, 6.42], [12.08, 13.83, 8.27], [1.89, 7.15, 3.51], [11.12, 3.17, 8.81], [7.49, 5.83, 7.57], [11.92, 3.53, 1.28], [13.81, 10.42, 14.07], [11.77, 14.07, 3.68], [13.63, 7.78, 11.51], [10.92, 10.2, 7.38]], "Ge": [[3.08, 11.24, 1.19], [3.73, 13.4, 4.89], [4.4, 9.12, 1.53], [11.56, 11.21, 3.55], [12.47, 13.76, 0.56], [0.34, 3.1, 5.05], [0.1, 4.43, 10.14], [4.72, 11.57, 8.19], [3.59, 4.37, 11.65], [9.92, 6.06, 2.61], [5.09, 11.12, 11.77], [7.74, 9.4, 8.68], [0.03, 6.52, 7.06], [6.28, 3.54, 12.47], [1.4, 12.94, 4.4], [5.01, 4.78, 2.46], [1.59, 10.88, 3.18], [2.61, 1.31, 0.96], [0.95, 6.75, 9.4], [5.75, 2.51, 5.79], [0.84, 3.11, 0.24], [6.59, 11.23, 9.79], [5.59, 9.4, 13.5], [8.84, 5.18, 13.38], [8.82, 9.38, 6.38], [8.93, 2.71, 10.07], [5.63, 1.39, 11.33], [7.32, 0.88, 9.58], [9.21, 3.65, 4.29], [2.64, 11.1, 11.26], [11.98, 11.54, 11.45], [5.21, 11.5, 5.7], [13.59, 10.31, 2.31], [1.69, 13.38, 10.39]], "Se": [[7.25, 13.05, 5.88], [1.73, 1.89, 6.95], [8.67, 12.51, 2.07], [7.23, 4.6, 9.64], [12.43, 9.03, 8.95], [14.01, 4.3, 2.11], [6.06, 7.84, 7.91], [10.08, 12.49, 8.16], [13.86, 12.63, 13.0], [10.51, 2.15, 2.65], [3.68, 13.6, 8.86], [12.21, 1.32, 9.9], [3.32, 6.86, 1.57], [12.5, 0.67, 6.07], [7.95, 9.87, 13.9], [12.72, 10.7, 5.71]], "Te": [[3.02, 1.81, 11.22], [9.76, 6.85, 6.78], [11.65, 5.2, 10.61], [12.74, 2.0, 13.45], [8.87, 2.58, 12.88], [2.94, 9.64, 9.0], [10.13, 8.84, 3.21], [7.0, 2.16, 3.47], [9.03, 8.34, 10.74], [1.11, 5.17, 12.62], [1.8, 9.27, 13.03], [6.18, 8.87, 3.4], [4.67, 13.3, 2.45], [9.87, 13.21, 12.25], [13.53, 7.72, 2.92], [6.05, 5.08, 5.6], [3.27, 5.31, 9.06], [12.58, 4.42, 6.68], [5.6, 13.38, 13.12], [2.83, 2.92, 3.18], [5.29, 7.1, 12.2], [7.53, 6.12, 1.27], [1.94, 5.38, 5.49], [11.61, 9.45, 13.09], [9.49, 2.33, 6.72], [2.34, 9.24, 5.12], [4.79, 3.11, 0.37], [0.1, 12.29, 8.42], [11.22, 5.86, 0.14], [0.25, 0.29, 2.49]]}}, "density": {"method": "The volume that VASP's r²SCAN+rVV10 gave after the learned potential's quench.", "known_error": "It was about 4% under the measured density in 32 chalcogenide glasses and films.", "g_per_cm3": 5.22}, "thermal_conductivity": {"method": "Calculated by the harmonic theory of Allen and Feldman, in r²SCAN+rVV10 without spin, by our plane-wave PAW DFT code. That relaxed the cell's atoms again at its volume, to 0.003 eV/Å, and found its force constants by perturbation theory, at 420 eV and Γ. They were interpolated to 4×4×4 wavevectors, with the long-ranged forces of the Born charges. A mode's diffusivity sums its couplings to the others by the heat flux, and we gave that sum's delta function a Gaussian's standard deviation of 0.4 meV, which is four spacings of the lower half of the modes. The modes have Bose–Einstein statistics, and the structure is frozen at every temperature. Anharmonicity, the long free paths of sound waves, any electrons' heat and a film's interfaces are left out.", "known_error": "It usually reads low, and it failed its check on changes. For about 35 chalcogenide glasses and films at room temperature, it gave a median of about 0.75 of the measured value, and 0.6 to 1.15 for eight in ten. Most bulk selenides read about 0.7, as did Ge₂Sb₂Te₅, the best-measured film, while one laboratory's films and two Te-rich glasses mostly read high. It followed the changes among bulk Ge–Ga–Se glasses, but among like tellurides it did worse than assuming none. Other temperatures are unchecked, and many such glasses soften or crystallise below 600 K.", "at_300_k_w_per_m_k": 0.194, "along_x_y_and_z_at_300_k_w_per_m_k": [0.196, 0.199, 0.186], "by_temperature_w_per_m_k": {"100 K": 0.175, "150 K": 0.186, "200 K": 0.19, "250 K": 0.192, "300 K": 0.194, "400 K": 0.195, "500 K": 0.195, "600 K": 0.196}}, "dielectric_response": {"method": "Perturbation theory in r²SCAN+rVV10 by our DFT code, on one shifted k-point, with the ions' part from the harmonic modes at Γ. One soft mode can dominate that part in a cell.", "known_error": "These weren't checked against measurements, and defect levels in a quenched cell's gap can inflate them. In 99 chalcogenide cells the electronic constant was a median 6% above that of a method in VASP, and the static one 9%. In this cell, the program warned that the k-points may be too few for this response.", "electronic_dielectric_constant": 15.4, "static_dielectric_constant": 57.9, "mean_born_charges_e": {"Ga": 2.45, "Ge": 1.3, "Se": -2.31, "Te": -1.88}}, "run_times": ["r²SCAN+rVV10 relaxation, perturbation theory with a field and Allen–Feldman sums in our DFT code (100 atoms): 3,457 s on 16 vCPUs (AMD EPYC)."]}